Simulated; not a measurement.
{"series": "Loss of NHMe from Y(NHMe)Z2 as a radical, in the gas", "what_changes": "the ligand Z, which stays", "about": "These values are gathered from the members' own records, and the series may have further members that aren't given here. A pair of members is compared in the methods that have both. The methods disagree on it if two put it in opposite orders, each by more than any stated margin, and it's otherwise too close to tell if one is within that margin. Signs are counted likewise. A percentage is null where the mean size is within the margin. Agreement between methods doesn't show that they're right.", "quantities": [{"quantity": "the reaction's enthalpy at 298 K, in kJ/mol", "methods_and_checks": ["Single points, in Gaussian bases, on PBE0-D3(BJ) structures, with shared vibrational and spin–orbit terms. CCSD(T) is in a triple-zeta basis, with MP2's correction to quadruple zeta. A member may never have been made. The check that follows covers only the members that are marked as within it. On 30 measured transition metals' bond enthalpies (nearly all to F, Cl or methyl, and none of them to Zr or Hf), ωB97M-V is off by a mean of 18 kJ/mol (4.8%), and passes the marks that were set beforehand."], "members": [{"member": "YCp2(NHMe) (Z = Cp)", "note": "The DFT code warned of YCp2 in CCSD(T) (large singles), so that method's value is less sure.", "ωB97M-V": 391.6, "PBE0-D3(BJ)": 371.3, "r²SCAN-D4": 367.7, "ωB97M(2)": 385.0, "CCSD(T)": 391.8}, {"member": "YCl2(NHMe) (Z = Cl)", "ωB97M-V": 393.1, "PBE0-D3(BJ)": 377.6, "r²SCAN-D4": 372.1, "ωB97M(2)": 386.5, "CCSD(T)": 393.2}, {"member": "Y(NHMe)3 (Z = NHMe, methylamido)", "ωB97M-V": 373.1, "PBE0-D3(BJ)": 352.4, "r²SCAN-D4": 345.1, "ωB97M(2)": 362.5, "CCSD(T)": 369.5}], "agreement": {"margin": 4.0, "all methods": {"on_each_member's_sign": {"agree": 3, "disagree": 0}, "on_each_pair's_order": {"agree": 2, "disagree": 0, "too_close_to_tell": 1}}, "PBE0-D3(BJ) against ωB97M-V": {"on_each_member's_sign": {"agree": 3, "disagree": 0}, "on_each_pair's_order": {"agree": 2, "disagree": 0, "too_close_to_tell": 1}, "mean_difference": -18.8, "mean_absolute_difference_as_percent_of_the_mean_size": 4.9, "mean_absolute_difference_in_changes_between_members_as_percent_of_their_mean_size": 26.0}, "r²SCAN-D4 against ωB97M-V": {"on_each_member's_sign": {"agree": 3, "disagree": 0}, "on_each_pair's_order": {"agree": 2, "disagree": 0, "too_close_to_tell": 1}, "mean_difference": -24.3, "mean_absolute_difference_as_percent_of_the_mean_size": 6.3, "mean_absolute_difference_in_changes_between_members_as_percent_of_their_mean_size": 35.0}, "ωB97M(2) against ωB97M-V": {"on_each_member's_sign": {"agree": 3, "disagree": 0}, "on_each_pair's_order": {"agree": 2, "disagree": 0, "too_close_to_tell": 1}, "mean_difference": -7.93, "mean_absolute_difference_as_percent_of_the_mean_size": 2.1, "mean_absolute_difference_in_changes_between_members_as_percent_of_their_mean_size": 20.0}, "CCSD(T) against ωB97M-V": {"on_each_member's_sign": {"agree": 3, "disagree": 0}, "on_each_pair's_order": {"agree": 2, "disagree": 0, "too_close_to_tell": 1}, "mean_difference": -1.1, "mean_absolute_difference_as_percent_of_the_mean_size": 0.3, "mean_absolute_difference_in_changes_between_members_as_percent_of_their_mean_size": 19.0}}}, {"quantity": "the length of the bond that breaks, in Å", "methods_and_checks": ["Relaxed in PBE0-D3(BJ), in the DFT code. On 33 measured gas-phase bond lengths, PBE0-D3(BJ) is off by a mean of 0.009 Å (0.5%), and passes the marks that were set beforehand."], "members": [{"member": "YCp2(NHMe) (Z = Cp)", "PBE0-D3(BJ)": 2.149}, {"member": "YCl2(NHMe) (Z = Cl)", "PBE0-D3(BJ)": 2.091}, {"member": "Y(NHMe)3 (Z = NHMe, methylamido)", "PBE0-D3(BJ)": 2.151}]}]}